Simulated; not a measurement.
{"fragment": "NH3", "formula": "H3N", "covered_by": "CH2CHCH2*, 3 in the cell, or 2.8 a nm²", "face": "Rh(211)", "about": "Part of a network of reactions for the thermal atomic layer deposition of Rh on itself. The slab was cut from the crystal at rev-vdW-DF2's lattice (a = 3.811 Å), and is 8.4 Å thick, with its lowest 50% of atoms held. It has (111) terraces three atoms wide, between (100) steps. In rev-vdW-DF2's tests of this slab with Cl, CO and an adatom, a finer k-mesh than the energies' moved an energy of adsorption by up to 0.02 eV (1.3%), a wider cell (where the site was the same) by 0.006 eV (0.4%), and more held layers by 0.03 eV (1.7%), where the percentages are of those energies' mean size. The clean slab has no moment in rev-vdW-DF2, but r²SCAN+rVV10 has a magnetic state that is 2 meV an atom lower, which isn't used.", "method": "Plane-wave PAW DFT in our DFT code. rev-vdW-DF2 made the structures and vibrations, from starts that learned potentials proposed, and r²SCAN+rVV10, optB88-vdW and RPBE are single points on those structures. optB88-vdW is close kin to rev-vdW-DF2, so their agreement shows little. RPBE has no dispersion, so it binds large fragments too weakly, to the slab and to each other. A star marks what is adsorbed. Energies are electronic, with no zero-point energy unless they say so. PET-MAD ran with D3 dispersion. The slab is Rh72, with its lowest 36 atoms held, in a cell of 1.07 nm² by 25 Å, with a dipole correction. Its k-mesh is 2×2 shifted for structures and 3×3 for energies, which are extrapolated from a Gaussian smearing of 0.2 eV. Each energy had a search for lower electronic states. rev-vdW-DF2's also tested for a magnet, and the other methods have spin only where it found one. In a bond or a structure the slab's atoms are marked (s) and the layer's (l), and z is from the slab's highest atom under the layer alone. Atoms count as bonded within 1.22 times the sum of their covalent radii plus 0.1 Å, and hollows of different stacking aren't told apart. Wavenumbers are with the slab held still, so by the reduced mass the stretch of a bond to one of its atoms is too low, by up to about half where that atom is much the lighter. The layer is held still too, so the stretch of a heavy atom's bond to one of its light atoms can be several times too low. The layer's copies are spectators, and whatever the equation names is added to them. Every structure has that same count, which stay whole on the slab but are arranged anew, and its energy is taken against the layer alone, as its own search arranged it, which needn't be the lowest way. What is added can squeeze the spectators into the rest of a small cell, which can cost more than on a wide face at this coverage. Only a metal atom that is added, bare or in a complex, may bond to spectators, and not if one of its ligands is their like. Any other bond to one counts as another species, and so as another step. Whether such a layer would form, or last at a process's temperature, isn't tested here.", "the_layer_alone_in_rev-vdW-DF2": {"copies_by_their_bonds": {"C to 1 Rh (×3)": 3}}, "known_errors": ["Against 9 binding energies of H, O and small molecules on Ru, Rh and Ir, derived from measurements, the mean absolute error was 0.33 eV (29% of the mean size) in rev-vdW-DF2, 0.49 (43%) in r²SCAN+rVV10, 0.33 (29%) in optB88-vdW and 0.29 (25%) in RPBE. In rev-vdW-DF2, all of them were too strong. RPBE's error is mostly that of NH₃ and two alkanes, which it binds too weakly or not at all. In rev-vdW-DF2, 7 differences between them of over 0.2 eV (0.61 on average) were 25% off, and 100% had the right sign. So rev-vdW-DF2 missed our pass mark (0.2 eV and 25%, with differences under 50% off and 85% right in sign). Trends between faces are barely tested. No measured case had a halogen, a precursor or a large ligand, or was on Mo or a compound.", "That check is of clean faces. Among spectators only two values were checked, water's binding among O on Ru and CO's barrier to burning among O on Rh (with 0.44 of a layer, against the measured 0.5), and the mean absolute error was 0.18 eV (20% of the mean size) in rev-vdW-DF2, 0.33 (37%) in r²SCAN+rVV10, 0.18 (21%) in optB88-vdW and 0.27 (30%) in RPBE. These are too few for a pass.", "A lower arrangement may exist. A fragment that is no step's reactant has seldom had such a start.", "Of 161 random states and tops on covered faces, a search twice as long from another seed found one lower by over 0.1 eV for 29 (18%), by 1.12 eV at most, and only a higher one for 25. It found one for 1 of the 2 that had none.", "In 14 random cases with no spin in the narrower cells, VASP's r²SCAN+rVV10 gave the saddles' heights over their two ends within 0.008 eV of this program's on average (1.0% of their mean size), and 0.04 eV at worst."], "search": "The learned potential PET-MAD relaxed 68 starts, and then 32 changes to the lowest. Another learned potential relaxed the lowest again. DFT relaxed 5 of the proposed structures.", "reaction": "NH3(g) → NH3*", "its_energy_eV": {"covered": {"rev-vdW-DF2": -0.88, "r²SCAN+rVV10": -1.03, "optB88-vdW": -0.89, "RPBE": -0.19, "range": "0.84 eV, 112% of their mean size (0.15 eV without RPBE)", "signs": "agree"}, "clean": {"rev-vdW-DF2": -1.21, "r²SCAN+rVV10": -1.32, "optB88-vdW": -1.2, "RPBE": -0.71}}, "rise_from_the_clean_face_eV": {"rev-vdW-DF2": 0.33, "r²SCAN+rVV10": 0.3, "optB88-vdW": 0.31, "RPBE": 0.52, "range": "0.22 eV, 60% of their mean size (0.03 eV without RPBE)", "signs": "agree"}, "in_rev-vdW-DF2": {"bonded": "N to 1 Rh", "bonded_on_the_clean_face": "N to 1 Rh", "bonds_to_the_slab_Å": {"N1–Rh(s)": [2.13]}, "own_bonds_Å": {"N1–H2": 1.02, "N1–H3": 1.02, "N1–H4": 1.03}, "bader_charge_e": 0.17, "bader_charges_e": {"N1": -0.98, "H2": 0.38, "H3": 0.37, "H4": 0.4}, "work_function_eV": {"the_layer_alone": 4.25, "with_it": 3.94}, "wavenumbers_cm-1": "80 120 160 364 594 626 1094 1552 1563 3296 3410 3450", "to_the_nearest_spectators_Å": ["H4–H(l) 2.09", "H2–H(l) 2.29", "H3–H(l) 2.58"], "structure_Å": "N1 0.00 0.00 1.27; H2 0.72 -0.60 1.68; H3 -0.14 0.82 1.86; H4 -0.88 -0.53 1.19; Rh(s) 0.55 0.57 -0.71; H(l) -2.38 -1.28 2.43; H(l) 2.80 0.06 2.39; H(l) -0.02 3.30 2.59"}, "run_times": ["a search for a fragment's layers with the learned potential PET-MAD (152 atoms): 5,100 s on 16 vCPUs (AMD EPYC).", "anneals by molecular dynamics, and relaxations with a learned potential, and not DFT (96 atoms): 37 s on one shared H100.", "relaxations with a learned potential, and not DFT, 2 runs (96 to 100 atoms): 2 s each on one shared H100.", "rev-vdW-DF2 relaxation of a slab in our DFT code, 9 runs (96 to 100 atoms): 194 to 881 s each on 16 vCPUs (AMD EPYC, Intel Xeon).", "rev-vdW-DF2 single point on a slab in our DFT code, with a search for lower electronic states, 4 runs (96 to 100 atoms): 27 to 884 s each on 16 vCPUs (AMD EPYC, Intel Xeon).", "a search for a fragment's poses with the learned potential PET-MAD (76 atoms): 84 s on 16 vCPUs (Intel Xeon).", "a search for a fragment's poses among spectators with the learned potential PET-MAD (100 atoms): 563 s on 16 vCPUs (AMD EPYC).", "r²SCAN+rVV10 single point on a slab in our DFT code, with a search for lower electronic states, 2 runs (96 to 100 atoms): 179 to 517 s each on 16 vCPUs (AMD EPYC, Intel Xeon).", "optB88-vdW single point on a slab in our DFT code, with a search for lower electronic states, 2 runs (96 to 100 atoms): 86 to 161 s each on 16 vCPUs (Intel Xeon).", "RPBE single point on a slab in our DFT code, with a search for lower electronic states, 2 runs (96 to 100 atoms): 45 to 71 s each on 16 vCPUs (AMD EPYC, Intel Xeon).", "rev-vdW-DF2 force constants of an adsorbate by finite differences in our DFT code (100 atoms): 579 s on 16 vCPUs (AMD EPYC)."]}